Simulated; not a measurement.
{"formula": "CsFe3(SeO3)2F6", "space_group": "P-3m1", "property": "surface energy and band edges", "of": {"face": "(1 0 -1 3)", "terminations": ["Cs, with 2 O at 0.13 Å beneath it as cut", "2 O, with FeF at 0.31 Å beneath it as cut"]}, "method": {"name": "r²SCAN+U (U = 2.5 eV on Fe) on a slab", "program": "dft"}, "notes": ["The cut breaks 10.3 Cs–O (3.34 Å), 2.1 Fe–F (1.94 Å) and 2.1 Fe–O (1.96 Å) bonds per nm², for the two new faces together.", "The slab's two sides differ, so its energy and stress are their means, and any pair of numbers is in the order of the terminations.", "With a U, the d or f electrons at a face may have several states, and no other was sought.", "The slab is bare and stoichiometric. A learned potential (PET-OMat) chose its cut.", "The remaining notes are on the crystal's structure and ground state.", "In our tests on oxides, the gap in r²SCAN with a U missed measured ones by 0.5 eV on average, and was about as often too wide as too narrow.", "r²SCAN+U can choose the wrong magnetic order, or give one to a crystal that really has none."], "caution": "Some of these results are doubtful; see the notes after them.", "structure": {"cell": {"a": 5.48, "c": 10.598}, "sites": [["Cs", "1a", 0, 0, 0], ["Fe", "1b", 0, 0, 0.5], ["Fe", "2d", "1/3", "2/3", 0.2775], ["Se", "2d", "1/3", "2/3", 0.7436], ["O", "6i", 0.4917, 0.5083, 0.8202], ["F", "6i", 0.1667, 0.8333, 0.3947]], "relaxed_in": "r²SCAN+U (U = 2.5 eV on Fe)", "starting_structure": "a calculated one from the Open Quantum Materials Database", "slab": {"atoms": 108, "thickness_A": 17.0, "surface_cell": {"a": 5.48, "b": 17.96, "gamma": 81.2}}}, "values": {"mean_surface_energy_J_per_m2": null, "ionisation_energy_eV": null, "electron_affinity_eV": null}, "ground_state": {"method": "r²SCAN+U", "program": "dft", "energy_above_hull_meV_per_atom": 0, "magnetic_order": "ferrimagnetic", "kind_of_order_is_decided_in_this_method": false}, "notes_on_the_results": {"notes": ["As cut, the slab has an electric field inside, from a polar cut or from charge that passes between its sides, and it wasn't relaxed. Another termination of this face needn't have one. Such a field tilts a slab's levels, and makes its energy depend on its thickness. So its figures are unreliable, and none is given as a value.", "The remaining notes are on the crystal's structure and ground state.", "The magnetic order is undecided, since the lowest states are too close to rank with confidence."], "on_the_method": {"known_error": "None applies, since it gives no value."}}, "run_times": {"this_property": ["The learned potential PET-OMat, first guess at the structure, which DFT may not use (18 atoms): 10 s on 4 vCPUs (AMD EPYC).", "The learned potential PET-OMat, screening and relaxations of candidate slabs, 5 runs: from 87 s (at most 96 atoms, 1 face) to 5.4 min (at most 96 atoms, 12 faces) on 16 vCPUs, summing to 15 min.", "r²SCAN+U relaxation in a fixed cell, 8 runs (spin-polarised, cell with vacuum): from 56 s (36 atoms, 6 k-points, 5 steps) to 7.8 min (144 atoms, 4 k-points, 8 steps) on 16 vCPUs (Intel Xeon), summing to 29 min.", "r²SCAN+U single point, 17 runs (spin-polarised): from 14 s (36 atoms, 36 k-points) to 17 min (108 atoms, 8 k-points, cell with vacuum) on 16 vCPUs, summing to 66 min.", "r²SCAN+U single point, 3 runs (18 atoms, spin-polarised): from 66 s (56 k-points) to 94 s (120 k-points) on 4 vCPUs (Intel Xeon), summing to 3.8 min.", "r²SCAN+U single point, 2 runs (108 atoms, 40 k-points, spin-polarised, cell with vacuum): 20 to 44 min each on 32 vCPUs (Intel Xeon).", "r²SCAN+U single point with band energies, 4 runs (spin-polarised, cell with vacuum): from 2.6 min (72 atoms, 12 k-points, bands at 18 k-points) to 15 min (144 atoms, 6 k-points, bands at 14 k-points) on 16 vCPUs (Intel Xeon), summing to 28 min.", "r²SCAN+U single point with band energies (18 atoms, 36 k-points, bands at 1 k-point, spin-polarised): 26 s on 4 vCPUs (Intel Xeon).", "HSE06 single point with band energies (18 atoms, 36 k-points, bands at 2 k-points, spin-polarised): 2.3 min on 16 vCPUs (Intel Xeon).", "HSE06 single point, 4 runs (spin-polarised, cell with vacuum): from 2.6 min (36 atoms, 6 k-points) to 24 min (90 atoms, 4 k-points) on 16 vCPUs (Intel Xeon), summing to 46 min.", "Together these used 84 vCPU-hours.", "These runs were for 6 cuts of its faces together."]}}